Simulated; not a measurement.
{"formula": "Ti3MoN4", "space_group": "Pm-3m", "property": "a calculation that gave no result", "of": {"calculation": "a core-hole calculation", "settings": {"element": "Ti", "functional": "hse06"}}, "method": {"name": "a core-hole calculation in HSE06, for the crystal as relaxed in r²SCAN", "program": "dft"}, "structure": {"cell": {"a": 4.254}, "sites": [["Ti", "3c", 0, 0.5, 0.5], ["Mo", "1a", 0, 0, 0], ["N", "1b", 0.5, 0.5, 0.5], ["N", "3d", 0.5, 0, 0]], "relaxed_in": "r²SCAN", "starting_structure": "an ordered model of a disordered alloy, made by putting other elements into a structure from the Materials Project or the Crystallography Open Database and relaxing it with the learned potential PET-OMat"}, "ground_state": {"method": "r²SCAN", "program": "dft", "energy_above_hull_meV_per_atom": 95, "magnetic_order": "none"}, "notes_on_the_results": {"notes": ["The DFT code gave no binding energy, since with the hole the supercell's moments or occupations changed by more than it allows for a hole."]}, "run_times": {"this_calculation": ["HSE06 single point (8 atoms, 432 k-points): 38 s on 16 vCPUs (AMD EPYC).", "HSE06 ΔSCF core-level binding energy from a ground state and a spin-polarised core-hole run, with its final state rejected (64 atoms, 54 k-points): 65 min on 32 vCPUs (AMD EPYC).", "Together these used 35 vCPU-hours."]}}